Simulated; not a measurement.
{"fragment": "RhF6", "formula": "RhF6", "covered_by": "Si*, 10 in the cell, or 9.9 a nm²", "face": "Rh(111)", "about": "Part of a network of reactions for the thermal atomic layer deposition of Rh on itself. The slab was cut from the crystal at rev-vdW-DF2's lattice (a = 3.811 Å), and is 6.6 Å thick, with its lowest 50% of atoms held. In rev-vdW-DF2's tests of this slab with Cl, CO and an adatom, a finer k-mesh than the energies' moved an energy of adsorption by up to 0.01 eV (0.6%), a wider cell (where the site was the same) by 0.04 eV (2.1%), and more held layers by 0.06 eV (3.0%), where the percentages are of those energies' mean size. The clean slab has no moment in rev-vdW-DF2, but r²SCAN+rVV10 has a magnetic state that is 3 meV an atom lower, which isn't used.", "method": "Plane-wave PAW DFT in our DFT code. rev-vdW-DF2 made the structures and vibrations, from starts that learned potentials proposed, and r²SCAN+rVV10, optB88-vdW and RPBE are single points on those structures. optB88-vdW is close kin to rev-vdW-DF2, so their agreement shows little. RPBE has no dispersion, so it binds large fragments too weakly, to the slab and to each other. A star marks what is adsorbed. Energies are electronic, with no zero-point energy unless they say so. PET-MAD ran with D3 dispersion. The slab is Rh64, with its lowest 32 atoms held, in a cell of 1.01 nm² by 25 Å, with a dipole correction. Its k-mesh is 2×2 shifted for structures and 3×3 shifted for energies, which are extrapolated from a Gaussian smearing of 0.2 eV. Each energy had a search for lower electronic states. rev-vdW-DF2's also tested for a magnet, and the other methods have spin only where it found one. In a bond or a structure the slab's atoms are marked (s) and the layer's (l), and z is from the slab's highest atom under the layer alone. Atoms count as bonded within 1.22 times the sum of their covalent radii plus 0.1 Å, and hollows of different stacking aren't told apart. Wavenumbers are with the slab held still, so by the reduced mass the stretch of a bond to one of its atoms is too low, by up to about half where that atom is much the lighter. The layer is held still too, so the stretch of a heavy atom's bond to one of its light atoms can be several times too low. The layer serves as the surface. Its atoms stay near their places in the lowest arrangement found in which all touch the slab, and none of the slab's moves by over about 1.8 Å. Each energy is taken against that layer alone. Whatever the equation names is added to the whole layer. Whether such a layer would form, or last at a process's temperature, isn't tested here.", "the_layer_alone_in_rev-vdW-DF2": {"copies_by_their_bonds": {"Si to 3 Rh": 10}, "contacts_of_bonding_length_between_copies": {"Si–Si": 10}}, "known_errors": ["Against 9 binding energies of H, O and small molecules on Ru, Rh and Ir, derived from measurements, the mean absolute error was 0.33 eV (29% of the mean size) in rev-vdW-DF2, 0.49 (43%) in r²SCAN+rVV10, 0.33 (29%) in optB88-vdW and 0.29 (25%) in RPBE. In rev-vdW-DF2, all of them were too strong. RPBE's error is mostly that of NH₃ and two alkanes, which it binds too weakly or not at all. In rev-vdW-DF2, 7 differences between them of over 0.2 eV (0.61 on average) were 25% off, and 100% had the right sign. So rev-vdW-DF2 missed our pass mark (0.2 eV and 25%, with differences under 50% off and 85% right in sign). Trends between faces are barely tested. No measured case had a halogen, a precursor or a large ligand, or was on Mo or a compound.", "In all 26 whole reactions that were checked against tabulated enthalpies (of metal halides, carbonyls and RuO₄), all four methods put the way from the gaseous precursor to the film too far uphill, by a mean 1.6 to 1.9 eV a molecule (47% to 57% of the mean size). Their spread doesn't show this error, and how it's shared among the steps is unknown.", "That check is of clean faces. Among spectators only two values were checked, water's binding among O on Ru and CO's barrier to burning among O on Rh (with 0.44 of a layer, against the measured 0.5), and the mean absolute error was 0.18 eV (20% of the mean size) in rev-vdW-DF2, 0.33 (37%) in r²SCAN+rVV10, 0.18 (21%) in optB88-vdW and 0.27 (30%) in RPBE. These are too few for a pass.", "A lower arrangement may exist. A fragment that is no step's reactant has seldom had such a start.", "Of 161 random states and tops on covered faces, a search twice as long from another seed found one lower by over 0.1 eV for 29 (18%), by 1.12 eV at most, and only a higher one for 25. It found one for 1 of the 2 that had none.", "In 14 random cases with no spin in the narrower cells, VASP's r²SCAN+rVV10 gave the saddles' heights over their two ends within 0.008 eV of this program's on average (1.0% of their mean size), and 0.04 eV at worst."], "search": "The learned potential PET-MAD relaxed 112 starts, and then 96 changes to the lowest. The starts brought the free molecule down onto the layer, and as that could bond its centre to the surface, 72 more were docked. Another learned potential relaxed the lowest again, with more starts. DFT relaxed 5 of the proposed structures.", "reaction": "RhF6(g) → RhF6*", "its_energy_eV": {"covered": {"rev-vdW-DF2": -7.37, "r²SCAN+rVV10": -8.41, "optB88-vdW": -7.56, "RPBE": -6.51, "range": "1.90 eV, 25% of their mean size (1.04 eV without RPBE)", "signs": "agree"}, "clean": {"rev-vdW-DF2": -4.08, "r²SCAN+rVV10": -4.72, "optB88-vdW": -4.31, "RPBE": -3.06}}, "rise_from_the_clean_face_eV": {"rev-vdW-DF2": -3.29, "r²SCAN+rVV10": -3.69, "optB88-vdW": -3.25, "RPBE": -3.45, "range": "0.44 eV, 13% of their mean size (0.44 eV without RPBE)", "signs": "agree"}, "in_rev-vdW-DF2": {"bonded": "Rh to 1 Si; F to 1 Si (×3)", "bonded_on_the_clean_face": "F to 1 Rh (×3)", "bonds_to_the_slab_Å": {"Rh1–Si(l)": [2.82], "F5–Si(l)": [1.64], "F6–Si(l)": [1.66], "F7–Si(l)": [1.63]}, "own_bonds_Å": {"Rh1–F2": 1.86, "Rh1–F3": 1.87, "Rh1–F4": 1.87, "Rh1–F5": 2.32, "Rh1–F6": 2.23, "Rh1–F7": 2.33}, "bader_charge_e": -2.55, "bader_charges_e": {"Rh1": 1.44, "F2": -0.49, "F3": -0.49, "F4": -0.49, "F5": -0.85, "F6": -0.83, "F7": -0.84}, "work_function_eV": {"the_layer_alone": 5.16, "with_it": 6.65}, "structure_Å": "Rh1 0.00 0.00 4.23; F2 -1.54 -0.56 5.12; F3 0.28 1.65 5.05; F4 1.29 -1.01 5.12; F5 -1.64 1.34 3.27; F6 1.84 0.66 3.16; F7 -0.31 -2.14 3.34; Si(l) 1.15 0.35 1.68; Si(l) -1.78 1.68 1.67; Si(l) -0.40 -2.17 1.71"}, "doubts": ["Some of these results are doubtful; see the notes after them."], "notes_on_the_results": {"doubts": ["In rev-vdW-DF2 3 of 5 starts of RhF6* didn't stay as they were. The lowest of those became Rh* + 6 F*, 7.48 eV below the given state, which may be short-lived.", "On PET-MAD 72 of 112 starts of RhF6* broke up, so it may split as it lands. Its state is only the lowest that stayed whole.", "RhF6* on the clean face has a moment, but r²SCAN+rVV10 would make the whole slab a magnet. So that method ran without spin, and its energy includes rev-vdW-DF2's change with spin, of -0.07 eV."]}, "run_times": ["a search for a fragment's layers with the learned potential PET-MAD (84 atoms): 1,274 s on 16 vCPUs (AMD EPYC).", "anneals by molecular dynamics, and relaxations with a learned potential, and not DFT (74 atoms): 108 s on one shared H100.", "relaxations with a learned potential, and not DFT, 2 runs (74 to 81 atoms): 1 to 26 s each on one shared H100.", "rev-vdW-DF2 relaxation of a slab in our DFT code, 10 runs (74 to 81 atoms): 38 to 1,326 s each on 16 vCPUs (AMD EPYC, Intel Xeon).", "rev-vdW-DF2 single point on a slab in our DFT code, with a search for lower electronic states, 5 runs (74 to 81 atoms): 53 to 480 s each on 16 vCPUs (AMD EPYC, Intel Xeon).", "a search for a fragment's poses with the learned potential PET-MAD (81 atoms): 1,530 s on 16 vCPUs (Intel Xeon).", "r²SCAN+rVV10 single point on a slab in our DFT code, with a search for lower electronic states, 2 runs (74 to 81 atoms): 290 to 354 s each on 16 vCPUs (Intel Xeon).", "optB88-vdW single point on a slab in our DFT code, with a search for lower electronic states, 2 runs (74 to 81 atoms): 71 to 72 s each on 16 vCPUs (AMD EPYC, Intel Xeon).", "RPBE single point on a slab in our DFT code, with a search for lower electronic states, 2 runs (74 to 81 atoms): 87 to 170 s each on 16 vCPUs (Intel Xeon).", "rev-vdW-DF2 force constants of an adsorbate by finite differences in our DFT code, 2 runs (81 atoms): 254 to 345 s each on 16 vCPUs (AMD EPYC)."]}